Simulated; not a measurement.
{"formula": "IrIn5", "space_group": "I4/mcm", "property": "electric field gradients and quadrupole couplings", "method": {"name": "r²SCAN", "program": "dft", "known_error": "These runs use's own PAW data, which differ from the ground state's."}, "notes": ["The gradients are for atoms at rest. Vzz is the tensor's principal value of largest size. A coupling is the size of eQVzz/h, for the isotope's tabulated quadrupole moment Q (Stone, IAEA, INDC(NDS)-0833, 2021). A site's number counts its element's sites in the structure's order.", "Spin–orbit coupling is left out, which can move the gradients at and beside Ir and In. In our tests it moved some heavy elements' by next to nothing, and Bi's in Bi₂Se₃ by over half."], "caution": "Some of these results are doubtful; see the notes after them.", "values": {"sites": {"Ir": {"Vzz_1e21_V_per_m2": -1.77, "asymmetry": 0.0, "Vzz_axis": "along c (towards a neighbouring In)", "isotope": "191Ir", "quadrupole_coupling_size_MHz": 34.9, "highest_NQR_line_MHz": 17.5}, "In1": {"Vzz_1e21_V_per_m2": -28.2, "asymmetry": 0.0, "isotope": "115In", "quadrupole_coupling_size_MHz": 526, "highest_NQR_line_MHz": 87.7}, "In2": {"Vzz_1e21_V_per_m2": 7.68, "asymmetry": 0.38, "isotope": "115In", "quadrupole_coupling_size_MHz": 143, "highest_NQR_line_MHz": 23.6}}}, "structure": {"cell": {"a": 7.148, "c": 10.635}, "sites": [["Ir", "4a", 0, 0, 0.25], ["In", "4c", 0, 0, 0], ["In", "16l", 0.1528, 0.6528, 0.1442]], "relaxed_in": "r²SCAN", "starting_structure": "a guess, made by putting other elements into a structure that a learned potential had relaxed, and scaling its cell"}, "ground_state": {"method": "r²SCAN", "program": "dft", "energy_above_hull_meV_per_atom": 12, "magnetic_order": "none"}, "notes_on_the_results": {"notes": ["At Ir, a coarser mesh of k-points changes the gradient by 7%.", "By Löwdin's projections in the DFT code, Ir's d orbitals hold 8.21 electrons, and dxy + dx²−y² − (dxz + dyz)/2 − dz² is +0.05, with z along the axis of Vzz. These counts move charge from anions to cations, so they compare only between sites with like neighbours, and to about 0.03 electron. A positive imbalance makes Vzz more positive, but uneven p orbitals, which aren't counted, often outweigh it.", "The gradient at Ir is less sure than the known error says.", "At In1 and In2, a coarser mesh of k-points may change the gradient by up to a quarter, or by 0.04 × 10²¹ V/m² where it is small."]}, "run_times": {"this_property": ["r²SCAN single point with electric field gradients (12 atoms, 9×9×9 k-mesh): 24 s on 4 vCPUs (Intel Xeon).", "r²SCAN single point with electric field gradients on a coarser k-mesh as a check (12 atoms, 7×7×7 k-mesh): 18 s on 4 vCPUs (Intel Xeon).", "r²SCAN single point (12 atoms, 7×7×7 k-mesh): 30 s on 4 vCPUs (Intel Xeon).", "Together these used 4.8 vCPU-minutes."]}}